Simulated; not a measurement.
{"formula": "BaCaMgAu2", "space_group": "I-4m2", "property": "optical response and colour of a metal", "method": {"name": "r²SCAN", "program": "dft", "known_error": "In our tests on 21 metals, its reflectance near 633 nm missed the measured one by 4 percentage points in the median, but by 19 to 28 in copper, TiN and AuAl₂, and in an earlier test by 38 in VN."}, "notes": ["The spectrum is that of independent particles, without local fields or spin–orbit coupling. The free electrons' damping isn't calculated, but taken as 0.1 eV. The transitions between bands are smeared by 0.1 eV, and their lifetimes, which would smooth peaks and dips, are left out.", "A reflectance is a flat surface's at normal incidence, and the colour is that of its mirror reflection in daylight. They and ε are means over polarisations. The film is free-standing and has that mean ε, and the sunlight is AM1.5G. The sphere is far smaller than the wavelength, and a value for a range is a mean over photon energy. The dip is the lowest clear local minimum from 390 to 750 nm, and its place is only rough.", "r²SCAN puts the filled d bands of Au too high, so any transitions from them begin too low, in a true metal by some tenths of an eV.", "The lowest plasmon is taken as the first energy at which ε₁ rises through zero with an ε₂ under 2, or under 5 if that zero is sharp. The strongest peak of energy loss can lie far higher."], "structure": {"cell": {"a": 4.63, "c": 13.096}, "sites": [["Ba", "2a", 0, 0, 0], ["Ca", "2c", 0, 0.5, 0.25], ["Mg", "2d", 0, 0.5, 0.75], ["Au", "4e", 0, 0, 0.3893]], "relaxed_in": "r²SCAN", "starting_structure": "a calculated one from the Alexandria database"}, "values": {"unscreened_plasma_energy_of_free_electrons_eV": 3.79, "polarisation_of_plasmon_and_onset": "none, as they are those of the mean ε", "lowest_plasmon_eV": 4.06, "interband_onset_eV": null, "width_of_clear_window_above_plasmon_eV": 0.0, "reflectance_percent": {"450 nm": 68, "550 nm": 68, "633 nm": 63, "650 nm": 63}, "permittivity_at_633_nm": {"ε1": -8.8, "ε2": 13}, "dip_in_reflectance": {"wavelength_nm": 660, "reflectance_percent": 63}, "interband_ε2": {"0.5 eV": 76, "0.75 eV": 56, "1 eV": 26, "1.25 eV": 19, "1.5 eV": 17, "2 eV": 13, "3 eV": 2.1, "5 eV": 4.8}, "plasmonic_quality_−ε1/ε2_at_633_nm": 0.65, "colour_CIELAB": {"L*": 86, "a*": -2, "b*": 0, "C*": 2}, "sunlight_absorbed_by_an_opaque_piece_percent": 33, "daylight_through_a_10_nm_film_percent": 38, "width_of_hyperbolic_range_eV": 0.0, "absorption_of_a_small_sphere_in_water_um2_per_um3": {"400 to 700 nm": 46, "700 to 1350 nm": 6.2}, "mean_interband_ε2_from_800_to_2500_nm": 35}, "ground_state": {"method": "r²SCAN", "program": "dft", "energy_above_hull_meV_per_atom": 82, "magnetic_order": "none"}, "notes_on_the_results": {"notes": ["With the transitions between bands, the lowest plasmon lies at 4.06 eV, where the mean ε₁ rises through zero and ε₂, with the free electrons' part, is 2.1. With such a loss a zero counts only if its width is under a fifth of its energy, and this one's width is 0.66 eV. By axis, the lowest plasmons are: none under 8 eV (a zero at 3.51 eV is too damped) across c and 7.56 eV (a zero at 4.66 eV is too damped) along c. Along no principal axis does ε₁ rise through zero within 10% of 4.06 eV, so that plasmon, with any clear window above it, belongs to the mean ε alone.", "Up to 8 eV, the mean ε₂ of the transitions between bands has local peaks of 3.6 at 3.6 eV and 5.3 at 5.2 eV. It is already over 1 at 0.3 eV, the lowest energy that is looked at, so no onset is given. It is over 1 at the plasmon, so no clear window, in which it would stay under 1, opens there.", "At 633 nm, by axis, ε is −7.0 + 14i across c and −12 + 12i along c. Depending on the polarisation, it reflects 60% across c and 70% along c, a contrast of 10 points.", "Between 0.5 and 5 eV, a small sphere of it in water absorbs with its most prominent peak at 3.02 eV, where its cross-section for each volume is 154 μm² per μm³ and ε is −3.3 + 1.9i. The sphere's plasmon needs ε₁ near −3.5 and a small ε₂.", "From 3.52 eV to 4.66 eV, ε₁ is negative for one polarisation and positive for another, and that is the widest of several such stretches. But to count as hyperbolic it has to be larger in size than ε₂ in both, and no such range is 0.05 eV wide. Within that stretch it comes nearest at 4.15 eV, where ε is 1.7 + 2.1i across c and −1.7 + 2.1i along c."]}, "run_times": {"this_property": ["r²SCAN single point with independent-particle optics (5 atoms, 512 k-points, 85 bands, k·p interpolation between the k-points): 54 s on 4 vCPUs (AMD EPYC)."]}}